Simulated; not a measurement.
{"formula": "GdGaO3", "space_group": "Pnma", "property": "dielectric response", "method": {"name": "PBEsol perturbation theory, at 0 K, in its magnetic order", "program": "dft", "known_error": "In our tests of PBEsol on magnetic insulators, nearly all with a U, the electronic permittivity was typically 17% above the measured one (17 crystals, whose mean errors ran from 5 to 40%), and the static one typically 15% off, mostly too high, and at worst by about 43% (19, many measured at room temperature)."}, "notes": ["The indices and the reflectance, at normal incidence, hold well below the gap and above the vibrations, and the polarisability is by Clausius and Mossotti's relation. A single permittivity is a mean over directions, and the single index and the reflectance follow from the mean electronic permittivity. The principal indices are listed lowest first, and the birefringence is their spread.", "Tensors have x along a and y in the plane of a and b, and a Born tensor is that of the atom at its site's listed position, with a row for each direction of the field. An element's sites are numbered in the structure's order.", "The listed frequencies are harmonic, at Γ and transverse, with each degenerate set given once. Stability away from Γ wasn't calculated.", "The remaining notes are on the crystal's structure and ground state.", "The gap in r²SCAN is typically 20 to 30% too narrow, by our tests.", "r²SCAN can choose the wrong magnetic order, or give one to a crystal that really has none."], "caution": "The crystal's structure or ground state is in some doubt; see the notes after the results.", "values": {"static_permittivity": 21.7, "electronic_permittivity": 4.94, "ionic_permittivity": 16.8, "refractive_index": 2.22, "principal_refractive_indices": [2.202, 2.231, 2.234], "birefringence": 0.032, "reflectance_below_the_gap": 0.144, "electronic_polarisability_Å3_per_formula_unit": 7.56, "static_permittivity_tensor": [[20.4, 0, 0], [0, 21.9, 0], [0, 0, 22.7]], "electronic_permittivity_tensor": [[4.98, 0, 0], [0, 4.85, 0], [0, 0, 4.99]], "born_charges_e": [{"site": "Gd", "mean": 4.03, "tensor": [[4.1, 0, 0.06], [0, 3.8, 0], [0.25, 0, 4.19]]}, {"site": "Ga", "mean": 3.35, "tensor": [[3.4, -0.12, 0.13], [-0.03, 3.35, 0.07], [0.13, 0.09, 3.31]]}, {"site": "O1", "mean": -2.47, "tensor": [[-2.22, 0, -0.38], [0, -2.59, 0], [-0.41, 0, -2.61]]}, {"site": "O2", "mean": -2.45, "tensor": [[-2.64, 0.12, 0.13], [0.16, -2.28, -0.11], [0.1, -0.13, -2.44]]}], "infrared_active_frequencies_cm-1": [106, 114, 154, 164, 168, 178, 235, 239, 253, 271, 280, 280, 296, 309, 328, 344, 354, 390, 429, 491, 521, 526, 543, 561, 573], "permittivity_that_each_adds": [0.09, 0.07, 0.14, 2.16, 1.59, 0.3, 1.07, 1.45, 1.53, 1.58, 0.47, 0.07, 3.34, 0.08, 0.0, 0.21, 1.3, 0.9, 0.17, 0.02, 0.01, 0.1, 0.02, 0.09, 0.03], "other_optical_frequencies_cm-1": [86, 106, 107, 130, 139, 151, 157, 157, 184, 239, 240, 249, 282, 284, 312, 314, 336, 353, 368, 379, 386, 387, 391, 461, 468, 474, 522, 522, 548, 602, 626, 653], "highest_polar_longitudinal_frequency_cm-1": 623}, "structure": {"cell": {"a": 5.539, "b": 7.613, "c": 5.322}, "sites": [["Gd", "4c", 0.0604, 0.25, 0.4845], ["Ga", "4a", 0, 0, 0], ["O", "4c", 0.4715, 0.25, 0.5965], ["O", "8d", 0.2009, 0.5502, 0.7005]], "relaxed_in": "r²SCAN", "starting_structure": "a calculated one from the Materials Project"}, "ground_state": {"method": "r²SCAN", "program": "dft", "energy_above_hull_meV_per_atom": 24, "magnetic_order": "antiferromagnetic"}, "notes_on_the_results": {"notes": ["Perturbation theory here doesn't take r²SCAN with spin, so the crystal was relaxed again in PBEsol. These results are for that crystal, and the structure that is given is the one from which it began. The new cell is 0.6% smaller, and its gap on the k-mesh is 3.66 eV.", "Of the 16.8 that the ions add to the mean permittivity, 3.34 comes from the vibration at 296 cm⁻¹ (kinetic energy 62% O and 36% Ga), 2.16 from that at 164 cm⁻¹ (39% O, 36% Ga and 24% Gd) and 1.59 from that at 168 cm⁻¹ (40% Ga, 40% Gd and 20% O). The lowest vibration that adds 0.1 or more is at 154 cm⁻¹ (80% Ga and 13% Gd), and adds 0.14. The polar vibrations' mean frequency, weighted by what each adds and taken over inverse squares, is 231 cm⁻¹.", "The lowest optical vibration's kinetic energy is 84% Gd, and the highest one's 100% O.", "The structure's symmetry forbids piezoelectricity.", "The remaining notes are on the crystal's structure and ground state.", "Learned potentials relaxed some other structures of this formula and put them higher, and DFT didn't calculate them, so one may still be lower."]}, "run_times": {"this_property": ["PBEsol single point (20 atoms, 36 k-points, spin-polarised): 36 s on 4 vCPUs (Intel Xeon).", "PBEsol single point (20 atoms, 200 k-points, spin-polarised): 32 s on 16 vCPUs (Intel Xeon).", "PBEsol relaxation (20 atoms, 36 k-points, spin-polarised, 6 steps): 3.6 min on 4 vCPUs (AMD EPYC).", "PBEsol single point with band energies, 4 runs (20 atoms, 200 k-points, spin-polarised): from 21 s (bands at 27 k-points) to 60 s (bands at 10 k-points) on 16 vCPUs (AMD EPYC), summing to 2.9 min.", "PBEsol DFPT Γ-point phonons, permittivity and Born charges with their ground state (20 atoms, 54 k-points, 192-point k-mesh for the field's response in a reduced basis, spin-polarised): 12 min on 16 vCPUs (AMD EPYC).", "Together these used 4.4 vCPU-hours."]}}